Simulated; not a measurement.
{"formula": "Sr2LaRuO6", "space_group": "P2_1/c", "property": "relaxed structure and formation energy", "method": {"name": "r²SCAN", "program": "dft", "known_error": "On oxides and halides in our tests, it missed measured formation enthalpies by 0.07 eV per atom and volumes by 1% on average. Its competing phases and elements may have used any of our builds. Put on one zero, their energies agreed within 0.13 meV per atom in nine of ten, but about one magnetic run in fifty ended in another state."}, "notes": ["A learned potential took the relaxation's first steps, and DFT finished it. No distortion of lower symmetry was looked for, except any that an order of spins or orbitals brings, so the crystal may be unstable against one.", "The hull is built from a list of measured and predicted phases of these elements, in the same method. Most of those were relaxed by a learned potential and then loosely by DFT, which in a few left the potential's cell as it was.", "In our tests the cohesive energies of 22 transition metals missed by 0.4 eV per atom on average, and a compound carries its elements' errors in proportion.", "A label such as O1 counts that element's sites, in the structure's order.", "Our list of phases has no other structure of this formula, so none was compared.", "The calculation leaves out spin–orbit coupling, which is strong on Ru, and can change or remove the moments, and with them the order and any gap.", "r²SCAN can choose the wrong magnetic order, or give one to a crystal that really has none."], "caution": "Some of these results are doubtful; see the notes after them.", "structure": {"cell": {"a": 5.857, "b": 5.997, "c": 10.134, "beta": 124.49}, "sites": [["Sr", "4e", 0.2641, 0.0468, 0.7502], ["La", "2a", 0, 0, 0], ["Ru", "2d", 0.5, 0, 0.5], ["O", "4e", 0.1832, 0.0331, 0.2761], ["O", "4e", 0.2784, 0.6858, 0.0466], ["O", "4e", 0.3742, 0.2314, 0.054]], "relaxed_in": "r²SCAN", "before_relaxation": {"source": "a calculated one from the Alexandria database", "space_group": "P2_1/c", "cell": {"a": 5.901, "b": 6.049, "c": 10.217, "beta": 124.48}, "sites": [["Sr", "4e", 0.264, 0.047, 0.75], ["La", "2a", 0, 0, 0], ["Ru", "2d", 0.5, 0, 0.5], ["O", "4e", 0.1812, 0.0335, 0.2745], ["O", "4e", 0.2771, 0.6872, 0.0468], ["O", "4e", 0.3725, 0.2297, 0.054]]}}, "values": {"formation_energy_eV_per_atom": -2.635, "energy_above_hull_meV_per_atom": 25, "cohesive_energy_eV_per_atom": 5.72, "band_gap_eV": 1.28, "gap_is_direct": false, "least_direct_gap_eV": 1.43, "density_g_per_cm3": 5.79, "volume_Å3_per_atom": 14.67, "magnetic_order": "antiferromagnetic", "kind_of_order_is_decided_in_this_method": true, "net_moment_μB_per_formula_unit": 0.0, "dimensions_of_bonding": 3, "is_polar": false, "nearest_neighbours_Å": {"Ru–O": 1.96, "La–O": 2.36, "Sr–O": 2.53}, "neighbours": {"Sr": "8 O at 2.53 to 3.00 Å [1 more O at 3.43 Å]", "La": "6 O (2 at 2.36, 2 at 2.37 and 2 at 2.38 Å) [LaO₆ octahedron, angles 86 to 94°]", "Ru": "6 O (2 at 1.96 and 4 at 1.97 Å) [RuO₆ octahedron]", "O1": "1 Ru at 1.97 Å, 1 La at 2.37 Å and 2 Sr at 2.53 and 2.60 Å", "O2": "1 Ru at 1.96 Å, 1 La at 2.36 Å and 3 Sr (1 at 2.53, 1 at 2.78 and 1 at 3.00 Å)", "O3": "1 Ru at 1.97 Å, 1 La at 2.38 Å and 3 Sr (1 at 2.54, 1 at 2.75 and 1 at 2.98 Å)"}, "shortest_distances_of_other_pairs_Å": {"Sr–Ru": 3.43, "Sr–La": 3.43}, "lowest_mixture_of_other_formulas": [{"formula": "Sr4Ru2O9", "space_group": "P321", "share_of_atoms": 0.75, "formation_energy_eV_per_atom": -2.319, "structure_is_from": "the Materials Project"}, {"formula": "La2O3", "space_group": "P-3m1", "share_of_atoms": 0.25, "formation_energy_eV_per_atom": -3.683, "structure_is_from": "the Materials Project"}], "energy_above_that_mixture_meV_per_atom": 25}, "notes_on_the_results": {"notes": ["Through its 8 O, Sr shares faces with 1 La and 1 Ru, edges with 4 Sr, 2 La and 2 Ru, and corners with 6 Sr, 1 La and 1 Ru. Through its 6 O, La shares faces with 2 Sr, edges with 4 Sr, and corners with 2 Sr and 6 Ru. Through its 6 O, Ru shares faces with 2 Sr, edges with 4 Sr, and corners with 2 Sr and 6 La.", "The formation energy is relative to fcc Sr (ferromagnetic in r²SCAN, unlike the real metal; the moments lower that metal by about 8 meV per Sr atom), double hcp La, hcp Ru and O₂ molecules.", "The relaxed crystal is itself among the listed phases, one built by analogy with a form of Sr₂GdRuO₆.", "The band gap is indirect, from the zone-boundary point k = (0.5, 0.5, 0) to the zone-boundary point k = (0, 0, 0.5). The least direct gap lies at the zone-boundary point k = (0, 0, 0.5). Here k is in the reciprocal axes of the conventional cell.", "Without a U, the gap in r²SCAN of a compound with moments on an open d shell can be several times too narrow."]}, "run_times": {"relaxation_and_ground_state": ["The learned potential PET-MAD, first guess at the structure, which DFT may not use (20 atoms): 19 s on 4 vCPUs (Intel Xeon).", "r²SCAN single point, 5 runs (20 atoms): from 11 s (36 k-points, light settings) to 20 s (36 k-points, spin-polarised) on 4 vCPUs (AMD EPYC), summing to 82 s.", "r²SCAN single point, 9 runs (spin-polarised): from 10 s (40 atoms, 16 k-points, light settings) to 34 s (20 atoms, 140 k-points) on 16 vCPUs, summing to 3.1 min.", "r²SCAN relaxation (20 atoms, 36 k-points, spin-polarised, 5 steps): 12 s on 16 vCPUs (AMD EPYC).", "r²SCAN single point with band energies, 2 runs (20 atoms, 140 k-points, spin-polarised): 26 s (bands at 29 k-points) and 59 s (bands at 147 k-points) on 16 vCPUs (AMD EPYC).", "Together these used 83 vCPU-minutes."]}}